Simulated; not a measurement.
{"formula": "Rb2NaScBi2", "space_group": "Ibam", "property": "Bader charges", "method": {"name": "r²SCAN+rVV10, with Bader's analysis of the density", "program": "our DFT code", "known_error": "In our tests on over 100 crystals, our DFT code's and VASP's mean charges of an element differed by 0.01 e in the median, and by about 0.3 e at most, in perchlorates, where our DFT code's match a calculation with all the electrons."}, "notes": ["A Bader charge is not an oxidation state: in a salt it's usually smaller, and in an alloy it also counts how the atoms share the space.", "Our own script averages the atoms' charges, and gives any maximum of the density on a bond between two like atoms of a non-metal or metalloid to those atoms.", "The values leave out spin–orbit coupling.", "The remaining notes are on the crystal's structure and ground state.", "With spin–orbit coupling a gap in r²SCAN+rVV10 is usually too narrow, so it needn't be nearer the real one than the gap without."], "caution": "The crystal's structure or ground state is in some doubt; see the notes after the results.", "structure": {"cell": {"a": 7.416, "b": 16.753, "c": 7.325}, "sites": [["Rb", "8j", 0.2209, 0.176, 0], ["Na", "4a", 0, 0, 0.25], ["Sc", "4b", 0.5, 0, 0.25], ["Bi", "8j", 0.2177, 0.402, 0]], "relaxed_in": "r²SCAN+rVV10", "starting_structure": "a calculated one from the Alexandria database"}, "values": {"mean_charges_e": {"Rb": 0.72, "Na": 0.78, "Sc": 1.51, "Bi": -1.87}, "mean_basin_volumes_Å3": {"Rb": 33.8, "Na": 11.1, "Sc": 14.8, "Bi": 66.7}}, "ground_state": {"method": "r²SCAN+rVV10", "program": "our DFT code", "energy_above_hull_meV_per_atom": 0, "magnetic_order": "none"}, "notes_on_the_results": {"notes": ["The remaining notes are on the crystal's structure and ground state.", "Spin–orbit coupling narrows the gap in r²SCAN+rVV10 little, if at all. In our tests on such compounds of Pb, Bi or Po, that gap was typically 20 to 30% narrower than HSE06's, which may itself be too wide."]}, "run_times": {"this_property": ["Our DFT code, r²SCAN+rVV10 single point with Bader charges (12 atoms, 75 k-points): 42 s on 4 vCPUs (Intel Xeon)."]}}